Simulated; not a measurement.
{"formula": "Cs4La3NpS8", "space_group": "R-3m", "property": "Bader charges", "method": {"name": "r²SCAN+rVV10, with Bader's analysis of the density", "program": "our DFT code", "known_error": "In our tests on over 100 crystals, our DFT code's and VASP's mean charges of an element differed by 0.01 e in the median, and by about 0.3 e at most, in perchlorates, where our DFT code's match a calculation with all the electrons."}, "notes": ["A Bader charge is not an oxidation state: in a salt it's usually smaller, and in an alloy it also counts how the atoms share the space.", "Our own script averages the atoms' charges, and gives any maximum of the density on a bond between two like atoms of a non-metal or metalloid to those atoms.", "The values leave out spin–orbit coupling.", "The remaining notes are on the crystal's structure and ground state.", "A partly filled 5f shell has several states in r²SCAN, and a calculation can end in one that is up to 0.1 eV per atom above the lowest, with another gap and another ranking of the magnetic orders.", "The ground state's moments on neptunium are the spins alone, without the orbital moments that spin–orbit coupling brings. The real moments on neptunium, and their order, may be quite different, or they may vanish.", "r²SCAN puts the filled 5f levels of neptunium too high and the empty ones too low, so the real gap may be much wider than r²SCAN's.", "With spin–orbit coupling a gap in r²SCAN+rVV10 is usually too narrow, so it needn't be nearer the real one than the gap without.", "r²SCAN+rVV10 can choose the wrong magnetic order, or give one to a crystal that really has none."], "caution": "The crystal's structure or ground state is in some doubt; see the notes after the results.", "values": {"mean_charges_e": {"Cs": 0.79, "La": 1.92, "Np": 1.91, "S": -1.35}, "mean_basin_volumes_Å3": {"Cs": 37.4, "La": 21.6, "Np": 21.9, "S": 34.1}}, "structure": {"cell": {"a": 8.56, "c": 24.082}, "sites": [["Cs", "3a", 0, 0, 0], ["Cs", "9e", 0.5, 0, 0], ["La", "9d", 0.5, 0, 0.5], ["Np", "3b", 0, 0, 0.5], ["S", "6c", 0, 0, 0.2301], ["S", "18h", 0.1638, 0.8362, 0.5625]], "relaxed_in": "r²SCAN+rVV10", "starting_structure": "a calculated one from the Alexandria database"}, "ground_state": {"method": "r²SCAN+rVV10", "program": "our DFT code", "energy_above_hull_meV_per_atom": 2, "magnetic_order": "ferromagnetic", "kind_of_order_is_decided_in_this_method": false}, "notes_on_the_results": {"notes": ["The remaining notes are on the crystal's structure and ground state.", "The magnetic order is undecided, since the lowest states are too close to rank with confidence.", "The gap depends on the order: in r²SCAN+rVV10 and on the same k-points, another state, with opposed spins and no net moment, has a gap that is 0.08 eV wider."]}, "run_times": {"this_property": ["Our DFT code, r²SCAN+rVV10 single point with Bader charges (16 atoms, 256 k-points, spin-polarised): 74 s on 16 vCPUs (Intel Xeon)."]}}